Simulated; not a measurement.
{"formula": "BaSr2Au2", "space_group": "P4/mbm", "property": "orbital make-up of the electronic states", "method": {"name": "r²SCAN, with Löwdin's projections of the states", "program": "our DFT code", "known_error": "In our tests on 61 crystals, our DFT code and VASP agreed within 0.05 eV on a centre and 1 point on a share nine times in ten, but another choice of orbitals often changes a share by 10 to 60% of itself, and typically moves a centre by 0.1 eV, or by 0.3 for an early metal's d and 0.7 for a metal's p."}, "notes": ["Our DFT code projects the states on free atoms' orbitals, made orthogonal by Löwdin's method, and our own script averages over energy, so counts and shares are approximate.", "A shell's centre is the mean energy of the middle 80% of its filled states, over all its element's atoms, and its marks are the means around their 10% and 90% points. Its count includes its share of the bonds, so a formally empty shell has one too.", "Energies are from the Fermi level, and states are counted down to −12 eV, or −17 for Ba 5p. A shell may have gaps between its marks, so its centre is a mean and needn't be a level. Weight in a distant band can pull a mark far out, and the centre too.", "Densities of states are of both spins, and are converged to about 5%, except beside narrow peaks and in dips. Those at the Fermi level are averaged over about 0.1 eV, so beside a steep edge they take in its tail.", "The rest of the states lies in shells that aren't named, such as most elements' outer s, or in no orbital, as between the atoms. Most metals' empty p shells aren't projected on, so their neighbours' counts and shares take in part of that weight.", "The empty d shells of Ba and Sr are projected on for the shares, and not for the counts.", "The d shells of Ba and Sr are wide enough to take in part of the neighbours' states, so their weight at the Fermi level can be too high.", "These states are calculated without spin–orbit coupling, which would split Au 5d and Ba 5p."], "structure": {"cell": {"a": 8.509, "c": 4.645}, "sites": [["Ba", "2a", 0, 0, 0], ["Sr", "4h", 0.1597, 0.6597, 0.5], ["Au", "4g", 0.3739, 0.8739, 0]], "relaxed_in": "r²SCAN", "starting_structure": "a calculated one from the Alexandria database"}, "values": {"filled_shells": {"Ba 5p": {"electrons_per_atom": 6.0, "centre_eV": -14.27, "lower_mark_eV": -14.3, "upper_mark_eV": -14.2}, "Au 5d": {"electrons_per_atom": 9.9, "centre_eV": -4.61, "lower_mark_eV": -5.1, "upper_mark_eV": -4.2}}, "states_at_the_fermi_level_per_eV_per_atom": 0.61, "mean_states_per_eV_per_atom_in_ranges_from_the_fermi_level": {"−1.5 to 0 eV": 0.5, "−0.3 to 0 eV": 0.68, "0 to 0.3 eV": 0.84, "0 to 1.5 eV": 0.99}, "shares_at_the_fermi_level_percent": {"Sr 4d": 34, "Ba 5d": 31, "Au 5d": 2, "the rest": 33}, "states_at_the_fermi_level_per_eV_per_atom_of_its_element": {"Ba 5d": 0.94, "Sr 4d": 0.51, "Au 5d": 0.033}}, "ground_state": {"method": "r²SCAN", "program": "our DFT code", "energy_above_hull_meV_per_atom": 48, "magnetic_order": "none"}, "notes_on_the_results": {"notes": ["Within 1.5 eV of the Fermi level the density of states, per eV and atom and averaged over about 0.1 eV, is highest (1.44) at +0.85 eV. Within 1.5 eV of the Fermi level it is lowest (0.21) at −0.70 eV.", "The remaining notes are on the crystal's structure and ground state.", "Another structure of this formula, one from Alexandria in space group P2_1/m, lies 22 meV per atom below the crystal."]}, "run_times": {"this_property": ["Our DFT code, r²SCAN single point with density of states, 2 runs (10 atoms, 128 k-points, 896-point k-mesh for the density of states): 25 to 31 s each on 16 vCPUs (AMD EPYC).", "Of these, the runs added for the analysis of the shells (methods run: r²SCAN) used 6.7 vCPU-minutes.", "Of these, the runs added for the analysis of the Fermi level (methods run: r²SCAN) used 8.3 vCPU-minutes.", "A calculation may also rest on runs that weren't added for it."]}}